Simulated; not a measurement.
{"material": "HfO2 with Sn on 6.25% of the cation sites, as a (111) film at 0% biaxial strain", "series": ["HfO2 with 2 X on cation sites, in a cell of 32 formula units, as a (111) film at 0% strain: the element X changes", "Fluorite oxides with 2 Sn on cation sites, in a cell of 32 formula units, as a (111) film at 0% strain: the host changes", "HfO2 with 2 Sn on cation sites, in a cell of 32 formula units, as a (111) film: the strain changes"], "method": "Plane-wave PAW DFT in our DFT code, with static nuclei, in a neutral periodic cell of 32 formula units, Hf30Sn2O64. Structures were searched with the learned potential PET-MAD, which also proposed the steps, and relaxed on r²SCAN+rVV10's forces at the k-point (¼, ¼, ¼). Values in r²SCAN, PBEsol and LDA are each relaxed again in that functional, on its own lattice, and HSE06's are single points on the r²SCAN+rVV10 structures. Energies, gaps and charges are taken on four k-points that include Γ, after a search for lower electronic states, which also tries spin in the main method, and in the others if the gap is narrow. A gap is between the last filled and the first empty level there, a defect's included. The smooth cutoff is centred at 570 eV, or 510 eV in HSE06. The film is a bulk cell with no surfaces, whose plane is held at this strain from the same composition's stress-free polar phase (positive is tensile). It can stretch and shear out of that plane. The polar phase's long axis is a, its polar and spacer layers alternate along b, and its polar axis is c. Space groups are those of the pure oxides. Each phase was tested for a plateau by relaxing its atoms further, towards 0.001 eV/Å, and then its cell if they moved, and any fall of over 0.5 meV per formula unit was kept. The cations are in one fixed quasi-random arrangement. Coordinations are Hoppe's effective ones, with their weighted bond lengths. The search for the tetragonal phase leans against forms in which Hf and Zr lose their eighth bond, and of two searches for a sevenfold phase, one that keeps it whole is preferred to one that half collapses. Each rival phase is clamped to the same plane, in the lowest of the orientations that fit it best. The polar phase has the film's named orientation, and is listed again in its own lowest one, which is the fair match for its rivals. Lattices are in the first one's axes. The orientations that are tried follow the pure phase's shape and symmetry, so with dopants or vacancies an untried one can lie lower. The other methods keep the main one's orientations, which needn't be their lowest, as the functionals differ in how far they favour a denser one. A phase that wasn't found may last in an orientation that fits less well. Two cells' levels are lined up by the mean electrostatic potential at their O atoms. There is no vibrational, surface or interface energy.", "known_errors": ["The checks against measurements give mean differences, for r²SCAN+rVV10 unless another method is named. Our marks were set beforehand. A value's is in brackets, and changes between compositions or stresses have to be within 50% of their size, with 80% going the right way.", "The polar phase's lattice constants, against measured ones of HfO2 with Ce, Y or Zr and of ZrO2: 0.6% off on 16 values (mark 1%). This met our marks.", "The HSE06 gap, against a film of Hf0.5Zr0.5O2: 6% too high on 1 value (mark 10%). This met our marks.", "The tetragonal phase's energy over the monoclinic's at 0 K, against the heats of that change in hot HfO2 and ZrO2: 28% too high on 2 values (mark 30%); the change is 98% off. This missed our marks.", "Whether the dopants with which one lab found a high remanent polarisation (Y, La, Sr, Ba, Nd, Sm and Er) favour polar over monoclinic HfO2, at 6.25%, more than those with a low one (Al, Ga, In, Mg, Co and Ni): 42 of 42 pairs go the right way. This met our marks. The order within either group wasn't tested.", "Which way HfO2's phases move with more Y, Sr, Ba, Mg or Ce, against experiment: 5 of 6 go the right way. This met our marks. The wrong one is Mg's.", "Other dopants weren't checked, nor the effects of vacancies or strain.", "VASP's r²SCAN+rVV10 differs by 6% on 23 energies (of 36 meV per formula unit on average).", "In undoped crystals, on 33 energies (of 47 meV per formula unit on average), the differences from the RPA are 6% for r²SCAN+rVV10, 33% for r²SCAN, 13% for PBEsol, 35% for LDA and 50% for HSE06.", "A doped cell's stress-free phases are searched twice, the second time harder. So a lower form may remain.", "Another quasi-random arrangement of the dopants changed 84 energies between phases by 24% on average, and 28 meV per formula unit at most."], "doubts": ["Some of these results are doubtful; see the notes after them."], "energy_over_the_polar_phase_meV_per_formula_unit": {"monoclinic (P2₁/c)": {"r²SCAN+rVV10": 31.6, "r²SCAN": 8.6, "PBEsol": 22.4, "LDA": 45.3, "HSE06": -6.9, "methods_agree_on_the_sign": "no"}, "antipolar orthorhombic (Pbca)": {"r²SCAN+rVV10": -17.6, "r²SCAN": -12.8, "PBEsol": -14.6, "LDA": -17.1, "HSE06": -11.8, "methods_agree_on_the_sign": "yes"}, "tetragonal (P4₂/nmc)": {"r²SCAN+rVV10": 72.9, "r²SCAN": 70.0, "PBEsol": 66.9, "LDA": 65.6, "HSE06": 63.7, "methods_agree_on_the_sign": "yes"}, "best-oriented polar": {"r²SCAN+rVV10": 0.0, "r²SCAN": 0.0, "PBEsol": 0.0, "LDA": 0.0, "HSE06": 0.0, "methods_agree_on_the_sign": "too close to tell"}}, "lowest_of_these": {"r²SCAN+rVV10": "antipolar", "r²SCAN": "antipolar", "PBEsol": "antipolar", "LDA": "antipolar", "HSE06": "antipolar"}, "changes": {"from": "HfO2 with Sn on 6.25% of the cation sites, stress-free", "the monoclinic (P2₁/c) phase's energy over that of the polar phase in the film's named orientation, in meV per formula unit": {"r²SCAN+rVV10": 71.3, "r²SCAN": 65.8, "PBEsol": 77.9, "LDA": 89.6, "HSE06": 58.5, "methods_agree_on_the_sign": "yes"}, "the antipolar orthorhombic (Pbca) phase's energy over that of the polar phase in the film's named orientation, in meV per formula unit": {"r²SCAN+rVV10": 0.9, "r²SCAN": 1.2, "PBEsol": 0.8, "LDA": 0.7, "HSE06": -0.7, "methods_agree_on_the_sign": "too close to tell"}, "the tetragonal (P4₂/nmc) phase's energy over that of the polar phase in the film's named orientation, in meV per formula unit": {"r²SCAN+rVV10": -0.9, "r²SCAN": 0.6, "PBEsol": -0.7, "HSE06": -0.9, "methods_agree_on_the_sign": "too close to tell", "note": "The other case's record lists a doubt on this."}, "the polar phase's gap, in eV": {"r²SCAN+rVV10": 0.0, "r²SCAN": 0.01, "PBEsol": 0.01, "LDA": 0.01, "HSE06": 0.0, "methods_agree_on_the_sign": "too close to tell"}, "the polar phase's last filled and first empty levels, in eV": {"HSE06": [0.0, 0.01]}}, "phases": {"polar orthorhombic (Pca2₁)": {"search": "PET-MAD relaxed 17 starts, of which 17 kept this phase, and r²SCAN+rVV10 refined 1.", "r²SCAN+rVV10": {"a_b_c_A": [5.237, 5.013, 5.043], "volume_per_cation_site_A3": 33.1, "by_element": {"Sn": {"coordination": 6.6, "bond_A": 2.116}, "Hf": {"coordination": 6.8, "bond_A": 2.131, "bader_charge_e": 2.73}, "O": {"coordination": 3.4, "bond_A": 2.129, "bader_charge_e": -1.36}}, "mean_anion_shifts_from_fluorite_A": {"tetragonal_along_a": 0.354, "polar_along_c": 0.281, "antipolar_along_c": 0.287}, "mean_stress_in_the_plane_GPa": -0.2, "rms_shift_from_the_pure_phase_A": 0.04}, "r²SCAN": {"a_b_c_A": [5.257, 5.024, 5.059]}, "PBEsol": {"a_b_c_A": [5.236, 5.014, 5.043]}, "LDA": {"a_b_c_A": [5.188, 4.974, 4.998]}, "gap_eV": {"r²SCAN+rVV10": 4.47, "r²SCAN": 4.46, "PBEsol": 3.76, "LDA": 3.82, "HSE06": 5.58}}, "monoclinic (P2₁/c)": {"search": "PET-MAD relaxed 18 starts, of which 18 kept this phase, and r²SCAN+rVV10 refined 2.", "r²SCAN+rVV10": {"a_b_c_A": [5.042, 5.162, 5.391], "angles_deg": [84.8, 88.3, 90.5], "volume_per_cation_site_A3": 34.91, "by_element": {"Sn": {"coordination": 5.9, "bond_A": 2.07}, "Hf": {"coordination": 6.2, "bond_A": 2.112, "bader_charge_e": 2.73}, "O": {"coordination": 3.2, "bond_A": 2.113, "bader_charge_e": -1.36}}, "mean_stress_in_the_plane_GPa": 2.1}, "r²SCAN": {"a_b_c_A": [5.055, 5.174, 5.412], "angles_deg": [84.7, 88.3, 90.6]}, "PBEsol": {"a_b_c_A": [5.047, 5.162, 5.392], "angles_deg": [84.8, 88.2, 90.5]}, "LDA": {"a_b_c_A": [5.007, 5.122, 5.338], "angles_deg": [84.8, 88.2, 90.4]}, "gap_eV": {"r²SCAN+rVV10": 4.69, "r²SCAN": 4.66, "PBEsol": 3.93, "LDA": 3.98, "HSE06": 5.79}, "last_filled_and_first_empty_levels'_shifts_from_the_polar_phase_eV": {"HSE06": [-0.14, 0.06]}}, "antipolar orthorhombic (Pbca)": {"search": "PET-MAD relaxed 20 starts, of which 20 kept this phase, and r²SCAN+rVV10 refined 2.", "r²SCAN+rVV10": {"a_b_c_A": [5.224, 5.0, 5.049], "angles_deg": [90.1, 90.1, 90.3], "volume_per_cation_site_A3": 32.97, "by_element": {"Sn": {"coordination": 6.9, "bond_A": 2.13}, "Hf": {"coordination": 6.9, "bond_A": 2.136, "bader_charge_e": 2.73}, "O": {"coordination": 3.5, "bond_A": 2.134, "bader_charge_e": -1.36}}, "mean_stress_in_the_plane_GPa": 1.2}, "r²SCAN": {"a_b_c_A": [5.237, 5.014, 5.064], "angles_deg": [90.1, 90.2, 90.3]}, "PBEsol": {"a_b_c_A": [5.224, 5.001, 5.048], "angles_deg": [90.1, 90.1, 90.3]}, "LDA": {"a_b_c_A": [5.18, 4.96, 5.003], "angles_deg": [90.2, 90.0, 90.3]}, "gap_eV": {"r²SCAN+rVV10": 4.51, "r²SCAN": 4.46, "PBEsol": 3.81, "LDA": 3.88, "HSE06": 5.62}, "last_filled_and_first_empty_levels'_shifts_from_the_polar_phase_eV": {"HSE06": [-0.11, -0.07]}}, "tetragonal (P4₂/nmc)": {"search": "PET-MAD relaxed 27 starts, of which 20 kept this phase, and r²SCAN+rVV10 refined 4.", "r²SCAN+rVV10": {"a_b_c_A": [5.21, 5.058, 5.065], "angles_deg": [89.3, 90.1, 89.8], "volume_per_cation_site_A3": 33.37, "by_element": {"Sn": {"coordination": 5.7, "bond_A": 2.059, "bader_charge_e": 2.59}, "Hf": {"coordination": 6.4, "bond_A": 2.126, "bader_charge_e": 2.74}, "O": {"coordination": 3.2, "bond_A": 2.123, "bader_charge_e": -1.36}}, "mean_stress_in_the_plane_GPa": 0.7, "rms_shift_from_the_pure_phase_A": 0.2, "share_of_Hf_and_Zr_with_eight_bonds_of_those_that_vacancies_allow": 0.8}, "r²SCAN": {"a_b_c_A": [5.235, 5.07, 5.077], "angles_deg": [89.3, 90.1, 89.7]}, "PBEsol": {"a_b_c_A": [5.202, 5.058, 5.066], "angles_deg": [89.3, 90.1, 89.9]}, "LDA": {"a_b_c_A": [5.135, 5.012, 5.022], "angles_deg": [89.4, 90.3, 90.2]}, "gap_eV": {"r²SCAN+rVV10": 4.82, "r²SCAN": 4.84, "PBEsol": 4.1, "LDA": 4.11, "HSE06": 5.94}, "last_filled_and_first_empty_levels'_shifts_from_the_polar_phase_eV": {"HSE06": [-0.11, 0.25]}}, "non-polar orthorhombic (Pbcn)": {"search": "PET-MAD relaxed 2 starts, of which 0 kept this phase, and r²SCAN+rVV10 refined 1.", "not_found": "In r²SCAN+rVV10 it relaxed to a structure nearer to the monoclinic phase. It ended 0.17 Å rms from the pure monoclinic phase, with 0 atoms over 0.7 Å from its sites, and 37% of the way to the Pbcn phase. That end lies at +30.2 meV per formula unit from the polar phase."}, "best-oriented polar": {"search": "PET-MAD relaxed 22 starts, of which 22 kept this phase, and r²SCAN+rVV10 refined 2.", "r²SCAN+rVV10": {"a_b_c_A": [5.237, 5.013, 5.043], "volume_per_cation_site_A3": 33.1, "by_element": {"Sn": {"coordination": 6.6, "bond_A": 2.116}, "Hf": {"coordination": 6.8, "bond_A": 2.131, "bader_charge_e": 2.73}, "O": {"coordination": 3.4, "bond_A": 2.129, "bader_charge_e": -1.36}}, "mean_stress_in_the_plane_GPa": -0.2}, "r²SCAN": {"a_b_c_A": [5.257, 5.024, 5.059]}, "PBEsol": {"a_b_c_A": [5.236, 5.014, 5.043]}, "LDA": {"a_b_c_A": [5.188, 4.974, 4.998]}, "gap_eV": {"r²SCAN+rVV10": 4.47, "r²SCAN": 4.46, "PBEsol": 3.76, "LDA": 3.82, "HSE06": 5.58}, "last_filled_and_first_empty_levels'_shifts_from_the_polar_phase_eV": {"HSE06": [0.0, 0.0]}}}, "r²SCAN+rVV10_structure_of_the_polar_phase": {"cell_A": [[10.475, -0.005, -0.005], [0.005, 10.026, -0.005], [0.005, -0.005, 10.086]], "fractional_positions": {"Sn": "0.0192 0.0065 0.0047; 0.2312 0.5063 0.2549", "Hf": "0.0165 0.0088 0.4991; 0.9844 0.2408 0.2496; 0.9827 0.2406 0.7500; 0.0170 0.5095 0.9993; 0.0145 0.5082 0.5015; 0.9833 0.7401 0.2505; 0.9839 0.7428 0.7498; 0.2356 0.0089 0.2505; 0.2328 0.0089 0.7503; 0.2659 0.2430 0.9997; 0.2669 0.2401 0.5007; 0.2331 0.5090 0.7488; 0.2672 0.7402 0.0000; 0.2658 0.7414 0.4997; 0.5155 0.0097 0.9996; 0.5165 0.0081 0.4997; 0.4848 0.2425 0.2505; 0.4834 0.2417 0.7497; 0.5162 0.5097 0.9991; 0.5164 0.5082 0.4993; 0.4844 0.7410 0.2485; 0.4832 0.7414 0.7489; 0.7337 0.0085 0.2486; 0.7336 0.0093 0.7498; 0.7661 0.2419 0.9984; 0.7663 0.2407 0.4991; 0.7341 0.5083 0.2493; 0.7338 0.5095 0.7500; 0.7660 0.7429 0.0002; 0.7659 0.7414 0.5000", "O": "0.1333 0.1439 0.1250; 0.1179 0.1458 0.3751; 0.1329 0.1457 0.6256; 0.1147 0.1442 0.8760; 0.0665 0.4106 0.1813; 0.1838 0.4102 0.4352; 0.0648 0.4116 0.6820; 0.1840 0.4111 0.9298; 0.1352 0.6437 0.1259; 0.1169 0.6439 0.3755; 0.1321 0.6462 0.6251; 0.1169 0.6459 0.8752; 0.0666 0.9096 0.1844; 0.1848 0.9114 0.4315; 0.0655 0.9116 0.6802; 0.1839 0.9108 0.9318; 0.3835 0.1080 0.1254; 0.3682 0.1039 0.3754; 0.3829 0.1043 0.6253; 0.3655 0.1063 0.8751; 0.3161 0.3408 0.1824; 0.4344 0.3382 0.4320; 0.3156 0.3391 0.6817; 0.4341 0.3398 0.9311; 0.3862 0.6079 0.1222; 0.3654 0.6034 0.3712; 0.3826 0.6051 0.6227; 0.3668 0.6049 0.8730; 0.3171 0.8407 0.1806; 0.4343 0.8370 0.4316; 0.3149 0.8390 0.6814; 0.4333 0.8404 0.9297; 0.6341 0.1455 0.1246; 0.6174 0.1448 0.3745; 0.6328 0.1452 0.6244; 0.6151 0.1455 0.8747; 0.5667 0.4111 0.1806; 0.6839 0.4102 0.4304; 0.5656 0.4115 0.6810; 0.6846 0.4119 0.9304; 0.6346 0.6452 0.1247; 0.6165 0.6445 0.3745; 0.6328 0.6451 0.6245; 0.6166 0.6464 0.8746; 0.5659 0.9114 0.1803; 0.6841 0.9107 0.4303; 0.5654 0.9108 0.6805; 0.6834 0.9119 0.9314; 0.8849 0.1034 0.1211; 0.8675 0.1045 0.3727; 0.8829 0.1050 0.6230; 0.8635 0.1086 0.8720; 0.8168 0.3376 0.1814; 0.9342 0.3386 0.4309; 0.8156 0.3400 0.6800; 0.9338 0.3410 0.9309; 0.8837 0.6045 0.1249; 0.8664 0.6044 0.3755; 0.8826 0.6057 0.6256; 0.8671 0.6080 0.8751; 0.8160 0.8385 0.1821; 0.9347 0.8381 0.4320; 0.8155 0.8397 0.6810; 0.9336 0.8419 0.9317"}}, "notes_on_the_results": {"doubts": ["The cell that is listed as the monoclinic phase is strongly distorted, and lies 25% of the way to the polar phase."]}, "run_times": ["one phase's search with PET-MAD, and its r²SCAN+rVV10 relaxations in our DFT code, 3 runs (96 atoms): 221 to 1,006 s each on 4 vCPUs (AMD EPYC).", "one phase's search with PET-MAD, and its r²SCAN+rVV10 relaxations in our DFT code, 7 runs (96 atoms): 161 to 696 s each on 8 vCPUs (AMD EPYC).", "tighter r²SCAN+rVV10 relaxations of the phases in our DFT code, 6 runs (96 atoms): 77 to 194 s each on 8 vCPUs (AMD EPYC 9755, Intel Xeon).", "one phase's r²SCAN+rVV10 relaxations in our DFT code as a clamped film, with starts and steps from PET-MAD, 6 runs (96 atoms): 136 to 712 s each on 8 vCPUs (AMD EPYC, AMD EPYC 9755, Intel Xeon).", "r²SCAN+rVV10 single points in our DFT code, with a search for lower electronic states and Bader charges (96 atoms): 3,198 s on 8 vCPUs (AMD EPYC 9755).", "the phases, bands and saddle relaxed again in r²SCAN, in our DFT code, with steps from PET-MAD (96 atoms): 2,795 s on 8 vCPUs (AMD EPYC 9755).", "tighter r²SCAN relaxations of the phases in our DFT code (96 atoms): 428 s on 8 vCPUs (AMD EPYC 9755).", "r²SCAN single points in our DFT code, with a search for lower electronic states (96 atoms): 1,032 s on 8 vCPUs (AMD EPYC 9755).", "the phases, bands and saddle relaxed again in PBEsol, in our DFT code, with steps from PET-MAD (96 atoms): 1,546 s on 8 vCPUs (AMD EPYC 9755).", "tighter PBEsol relaxations of the phases in our DFT code (96 atoms): 290 s on 8 vCPUs (AMD EPYC 9755).", "PBEsol single points in our DFT code, with a search for lower electronic states (96 atoms): 284 s on 8 vCPUs (AMD EPYC 9755).", "the phases, bands and saddle relaxed again in LDA, in our DFT code, with steps from PET-MAD (96 atoms): 2,104 s on 8 vCPUs (AMD EPYC 9755).", "tighter LDA relaxations of the phases in our DFT code (96 atoms): 277 s on 8 vCPUs (AMD EPYC 9755).", "LDA single points in our DFT code, with a search for lower electronic states (96 atoms): 255 s on 8 vCPUs (AMD EPYC 9755).", "HSE06 single points in our DFT code, with a search for lower electronic states, 2 runs (96 atoms): 77 to 83 s each on one H100."]}